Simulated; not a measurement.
{"formula": "TaRu3P2", "space_group": "Pmc2_1", "property": "electric field gradients and quadrupole couplings", "method": {"name": "r²SCAN", "program": "dft", "known_error": "In our tests on 74 crystals, 83 quadrupole couplings of various elements lay typically 10% from the measured ones, and within 25% four times in five, though small ones can be far off."}, "notes": ["The gradients are for atoms at rest. Vzz is the tensor's principal value of largest size. A coupling is the size of eQVzz/h, for the isotope's tabulated quadrupole moment Q (Stone, IAEA, INDC(NDS)-0833, 2021). A site's number counts its element's sites in the structure's order.", "Spin–orbit coupling is left out, which can move the gradients at and beside Ta. In our tests it moved some heavy elements' by next to nothing, and Bi's in Bi₂Se₃ by over half."], "caution": "Some of these results are doubtful; see the notes after them.", "structure": {"cell": {"a": 3.784, "b": 6.887, "c": 6.255}, "sites": [["Ta", "2a", 0, 0.0911, 0], ["Ru", "2a", 0, 0.3181, 0.3809], ["Ru", "2b", 0.5, 0.182, 0.6722], ["Ru", "2b", 0.5, 0.4049, 0.0624], ["P", "2a", 0, 0.3794, 0.7486], ["P", "2b", 0.5, 0.1367, 0.296]], "relaxed_in": "r²SCAN", "starting_structure": "a guess, made by putting other elements into another crystal's structure, and relaxing or resizing it with learned potentials"}, "values": {"sites": {"Ta": {"Vzz_1e21_V_per_m2": -15.6, "asymmetry": 0.28, "isotope": "181Ta", "quadrupole_coupling_size_MHz": 1196, "highest_NQR_line_MHz": 254}, "Ru1": {"Vzz_1e21_V_per_m2": -0.82, "asymmetry": 0.59, "Vzz_axis": "along a", "isotope": "101Ru", "quadrupole_coupling_size_MHz": 9.17, "highest_NQR_line_MHz": 2.6}, "Ru2": {"Vzz_1e21_V_per_m2": -3.21, "asymmetry": 0.75, "Vzz_axis": "at 30° to its shortest bond (to P)", "isotope": "101Ru", "quadrupole_coupling_size_MHz": 35.7, "highest_NQR_line_MHz": 9.84}, "Ru3": {"Vzz_1e21_V_per_m2": -5.53, "asymmetry": 0.84, "Vzz_axis": "at 15° to its shortest bond (to P)", "isotope": "101Ru", "quadrupole_coupling_size_MHz": 61.5, "highest_NQR_line_MHz": 16.7}, "P1": {"Vzz_1e21_V_per_m2": 2.1, "asymmetry": 0.99}, "P2": {"Vzz_1e21_V_per_m2": -1.84, "asymmetry": 0.11}}}, "ground_state": {"method": "r²SCAN", "program": "dft", "energy_above_hull_meV_per_atom": 13, "magnetic_order": "none"}, "notes_on_the_results": {"notes": ["By Löwdin's projections, Ru1's d orbitals hold 7.47 electrons, and dxy + dx²−y² − (dxz + dyz)/2 − dz² is −0.08, with z along the axis of Vzz; Ru2's d orbitals hold 7.46 electrons, and dxy + dx²−y² − (dxz + dyz)/2 − dz² is −0.04, with z along the axis of Vzz; Ru3's d orbitals hold 7.41 electrons, and dxy + dx²−y² − (dxz + dyz)/2 − dz² is −0.01, with z along the axis of Vzz. These counts move charge from anions to cations, so they compare only between sites with like neighbours, and to about 0.03 electron. A positive imbalance makes Vzz more positive, but uneven p orbitals, which aren't counted, often outweigh it.", "At Ta, P1 and P2, a coarser mesh of k-points may change the gradient by up to a quarter, or by 0.04 × 10²¹ V/m² where it is small.", "Where the asymmetry is near 1, Vzz's sign and axis say little."]}, "run_times": {"this_property": ["r²SCAN single point with electric field gradients (12 atoms, 1,176 k-points): 28 s on 16 vCPUs (AMD EPYC).", "r²SCAN single point with electric field gradients (12 atoms, 540 k-points): 42 s on 4 vCPUs (AMD EPYC).", "r²SCAN single point (12 atoms, 540 k-points): 31 s on 4 vCPUs (AMD EPYC).", "Together these used 12 vCPU-minutes."]}}